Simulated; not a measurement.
{"formula": "Ti2NiRu", "space_group": "P4/mmm", "property": "Bader charges", "method": {"name": "r²SCAN, with Bader's analysis of the density", "program": "our DFT code", "known_error": "In our tests on over 100 crystals, our DFT code's and VASP's mean charges of an element differed by 0.01 e in the median, and by about 0.3 e at most, in perchlorates, where our DFT code's match a calculation with all the electrons."}, "notes": ["A Bader charge is not an oxidation state: in a salt it's usually smaller, and in an alloy it also counts how the atoms share the space.", "Our own script averages the atoms' charges, and gives any maximum of the density on a bond between two like atoms of a non-metal or metalloid to those atoms.", "Electrons between the atoms, as in an electride, count as an atom's unless the density has a maximum there."], "caution": "The crystal's structure or ground state is in some doubt; see the notes after the results.", "values": {"mean_charges_e": {"Ti": 1.38, "Ni": -1.09, "Ru": -1.67}, "mean_basin_volumes_Å3": {"Ti": 9.7, "Ni": 16.0, "Ru": 20.6}}, "structure": {"cell": {"a": 4.268, "c": 3.07}, "sites": [["Ti", "2e", 0, 0.5, 0.5], ["Ni", "1a", 0, 0, 0], ["Ru", "1c", 0.5, 0.5, 0]], "relaxed_in": "r²SCAN", "starting_structure": "a calculated one from the Alexandria database"}, "ground_state": {"method": "r²SCAN", "program": "our DFT code", "energy_above_hull_meV_per_atom": 54, "magnetic_order": "antiferromagnetic"}, "notes_on_the_results": {"notes": ["The remaining notes are on the crystal's structure and ground state.", "Only some starts reach its moments, and DFT often gives such a metal moments that the real one lacks, so this one's may not be real."]}, "run_times": {"this_property": ["Our DFT code, r²SCAN single point with Bader charges (8 atoms, 768 k-points, spin-polarised): 36 s on 16 vCPUs (Intel Xeon)."]}}